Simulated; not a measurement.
{"formula": "Cu3Mo2O8(OH)2", "space_group": "P-1", "property": "electric field gradients and quadrupole couplings", "method": {"name": "r²SCAN+U (U = 3 eV on Cu and 2.7 eV on Mo)", "program": "dft", "known_error": "In our tests on 74 crystals, none a known magnet or with a U, 83 quadrupole couplings lay typically 10% from the measured ones, but small ones can be far off, and in four salts with nearly degenerate d orbitals Fe's Mössbauer splittings were mostly 1.6 to 3 times too large."}, "notes": ["The gradients are for atoms at rest. Vzz is the tensor's principal value of largest size. A coupling is the size of eQVzz/h, for the isotope's tabulated quadrupole moment Q (Stone, IAEA, INDC(NDS)-0833, 2021). A site's number counts its element's sites in the structure's order.", "The gradients are those of the magnetic state, whose order, uneven filling of the orbitals or slight distortion can give a site a gradient or an asymmetry that the structure's symmetry forbids. Where it makes a site's atoms differ, the largest is given. An NQR line leaves out the hyperfine field of that order, which would split it.", "Our tests had no ²H. Where water or a CH₃, NH₃ or NH₄ group turns, a measured coupling is an average, and can be far smaller.", "The remaining notes are on the crystal's structure and ground state.", "In our tests on ten oxides and oxychlorides of divalent Cu, the gap in r²SCAN with a U missed measured ones by 0.4 eV on average, and was from 1.0 too narrow to 0.4 too wide.", "r²SCAN+U can choose the wrong magnetic order, or give one to a crystal that really has none."], "caution": "The crystal's structure or ground state is in some doubt; see the notes after the results.", "values": {"sites": {"Cu1": {"Vzz_1e21_V_per_m2": -17.9, "asymmetry": 0.08, "Vzz_axis": "at 88° to its shortest bond (to O)", "isotope": "63Cu", "quadrupole_coupling_size_MHz": 95.0, "highest_NQR_line_MHz": 47.5}, "Cu2": {"Vzz_1e21_V_per_m2": -19.3, "asymmetry": 0.34, "Vzz_axis": "at 85° to its shortest bond (to O)", "isotope": "63Cu", "quadrupole_coupling_size_MHz": 102, "highest_NQR_line_MHz": 52.2}, "Mo": {"Vzz_1e21_V_per_m2": -2.74, "asymmetry": 0.38, "isotope": "95Mo", "quadrupole_coupling_size_MHz": 1.46, "highest_NQR_line_MHz": 0.425}, "O1": {"Vzz_1e21_V_per_m2": 4.37, "asymmetry": 0.59, "isotope": "17O", "quadrupole_coupling_size_MHz": 2.71, "highest_NQR_line_MHz": 0.765}, "O2": {"Vzz_1e21_V_per_m2": 9.15, "asymmetry": 0.15, "isotope": "17O", "quadrupole_coupling_size_MHz": 5.66, "highest_NQR_line_MHz": 1.69}, "O3": {"Vzz_1e21_V_per_m2": 4.35, "asymmetry": 0.15, "isotope": "17O", "quadrupole_coupling_size_MHz": 2.69, "highest_NQR_line_MHz": 0.804}, "O4": {"Vzz_1e21_V_per_m2": -2.46, "asymmetry": 0.52, "isotope": "17O", "quadrupole_coupling_size_MHz": 1.53, "highest_NQR_line_MHz": 0.437}, "O5": {"Vzz_1e21_V_per_m2": 4.27, "asymmetry": 0.47, "isotope": "17O", "quadrupole_coupling_size_MHz": 2.65, "highest_NQR_line_MHz": 0.764}, "H": {"Vzz_1e21_V_per_m2": 3.9, "asymmetry": 0.01, "isotope": "2H", "quadrupole_coupling_size_MHz": 0.27, "highest_NQR_line_MHz": 0.203}}}, "structure": {"cell": {"a": 5.377, "b": 5.595, "c": 7.577, "alpha": 103.56, "beta": 106.25, "gamma": 97.58}, "sites": [["Cu", "1a", 0, 0, 0], ["Cu", "2i", 0.2186, 0.5851, 0.1913], ["Mo", "2i", 0.3204, 0.7784, 0.692], ["O", "2i", 0.0374, 0.7893, 0.7715], ["O", "2i", 0.1101, 0.3192, 0.9397], ["O", "2i", 0.2232, 0.7619, 0.4472], ["O", "2i", 0.4345, 0.9516, 0.1724], ["O", "2i", 0.442, 0.5066, 0.7278], ["H", "2i", 0.2343, 0.3197, 0.8679]], "relaxed_in": "r²SCAN+U (U = 3 eV on Cu and 2.7 eV on Mo)", "starting_structure": "a measured one from the Crystallography Open Database"}, "ground_state": {"method": "r²SCAN+U", "program": "dft", "energy_above_hull_meV_per_atom": 0, "magnetic_order": "ferromagnetic", "kind_of_order_is_decided_in_this_method": false}, "notes_on_the_results": {"notes": ["By Löwdin's projections, Cu1's d orbitals hold 9.22 electrons, and dxy + dx²−y² − (dxz + dyz)/2 − dz² is −0.69, with z along the axis of Vzz; Cu2's d orbitals hold 9.21 electrons, and dxy + dx²−y² − (dxz + dyz)/2 − dz² is −0.69, with z along the axis of Vzz. These counts move charge from anions to cations, so they compare only between sites with like neighbours, and to about 0.03 electron. A positive imbalance makes Vzz more positive, but uneven p orbitals, which aren't counted, often outweigh it.", "The remaining notes are on the crystal's structure and ground state.", "The magnetic order is undecided, since the lowest states are too close to rank with confidence.", "The gap depends on the order: in r²SCAN+U and on the same k-points, another state, with opposed spins and no net moment, has a gap that is 0.07 eV wider.", "The electrons with a U may settle in several states, and this is the lowest that a search found in this cell."]}, "run_times": {"this_property": ["r²SCAN+U single point with electric field gradients (17 atoms, 240 k-points, spin-polarised): 54 s on 16 vCPUs (AMD EPYC).", "r²SCAN+U single point (17 atoms, 240 k-points, spin-polarised): 84 s on 16 vCPUs (AMD EPYC).", "Together these used 37 vCPU-minutes."]}}